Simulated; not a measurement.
{"formula": "Pd2Au3", "space_group": "Cmcm", "property": "orbital make-up of the electronic states", "method": {"name": "r²SCAN, with Löwdin's projections of the states", "program": "our DFT code", "known_error": "In our tests on 61 crystals, our DFT code and VASP agreed within 0.05 eV on a centre and 1 point on a share nine times in ten, but another choice of orbitals often changes a share by 10 to 60% of itself, and typically moves a centre by 0.1 eV, or by 0.3 for an early metal's d and 0.7 for a metal's p."}, "notes": ["Our DFT code projects the states on free atoms' orbitals, made orthogonal by Löwdin's method, and our own script averages over energy, so counts and shares are approximate.", "A shell's centre is the mean energy of the middle 80% of its filled states, over all its element's atoms, and its marks are the means around their 10% and 90% points. Its count includes its share of the bonds, so a formally empty shell has one too.", "Energies are from the Fermi level, and states are counted down to −12 eV. A shell may have gaps between its marks, so its centre is a mean and needn't be a level. Weight in a distant band can pull a mark far out, and the centre too.", "Densities of states are of both spins, and are converged to about 5%, except beside narrow peaks and in dips. Those at the Fermi level are averaged over about 0.1 eV, so beside a steep edge they take in its tail.", "The rest of the states lies in shells that aren't named, such as most elements' outer s, or in no orbital, as between the atoms. Most metals' empty p shells aren't projected on, so their neighbours' counts and shares take in part of that weight.", "These states are calculated without spin–orbit coupling, which would split Au 5d."], "values": {"filled_shells": {"Pd 4d": {"electrons_per_atom": 9.4, "centre_eV": -2.05, "lower_mark_eV": -4.7, "upper_mark_eV": -0.6}, "Au 5d": {"electrons_per_atom": 9.7, "centre_eV": -3.97, "lower_mark_eV": -5.8, "upper_mark_eV": -1.5}}, "states_at_the_fermi_level_per_eV_per_atom": 0.28, "mean_states_per_eV_per_atom_in_ranges_from_the_fermi_level": {"−1.5 to 0 eV": 1.52, "−0.3 to 0 eV": 0.25, "0 to 0.3 eV": 0.29, "0 to 1.5 eV": 0.28}, "shares_at_the_fermi_level_percent": {"Pd 4d": 46, "Au 5d": 17, "the rest": 37}, "states_at_the_fermi_level_per_eV_per_atom_of_its_element": {"Pd 4d": 0.32, "Au 5d": 0.077}}, "structure": {"cell": {"a": 14.238, "b": 4.873, "c": 4.753}, "sites": [["Pd", "8g", 0.0997, 0.1763, 0.25], ["Au", "4c", 0, 0.6796, 0.25], ["Au", "8g", 0.1984, 0.6794, 0.25]], "relaxed_in": "r²SCAN", "starting_structure": "a calculated one, made by putting other elements into a structure from the Materials Project or the Crystallography Open Database and relaxing it with the learned potential PET-OMat"}, "ground_state": {"method": "r²SCAN", "program": "our DFT code", "energy_above_hull_meV_per_atom": 12, "magnetic_order": "none"}, "notes_on_the_results": {"notes": ["Within 1.5 eV of the Fermi level the density of states, per eV and atom and averaged over about 0.1 eV, is highest (2.43) at −0.60 eV. It stays above half of that from −1.68 to −0.43 eV, which reaches beyond those 1.5 eV. Within 1.5 eV of the Fermi level it is lowest (0.25) at −0.15 eV."]}, "run_times": {"this_property": ["Our DFT code, r²SCAN single point with density of states (10 atoms, 8×8×8 k-mesh, 14×14×14 k-mesh for the density of states): 41 s on 16 vCPUs (AMD EPYC)."]}}